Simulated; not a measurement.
{"formula": "SrCuTaS4", "space_group": "P2_1/m", "property": "Seebeck coefficient against doping and temperature", "of": {"carriers": "holes"}, "method": {"name": "Boltzmann equation at a constant relaxation time, on r²SCAN's bands with spin–orbit coupling and without rVV10", "program": "The DFT code and BoltzTraP2 26.3.1", "known_error": "In our only tests with gaps over 1 eV in r²SCAN, on three oxides and TiCoSb, whose gaps reach 2.2 eV, it fell short of all 14 measured coefficients, typically by a third."}, "notes": ["BoltzTraP2 interpolated the bands from 238 k-points that symmetry leaves distinct, and misses further points near the edges by about 1 meV.", "Each mass is that of one parabolic band with as many holes and the same conductivity or Seebeck coefficient.", "The values without an axis are for grains of all orientations side by side. In so low a symmetry the axes are the conductivity's principal ones, which are found anew at each doping and temperature.", "While one sign of carrier conducts, the coefficient depends on how the relaxation time changes with energy, and not on its length. The second set of values has scattering in proportion to the density of states, which in doped crystals missed measurements by more, nearly always falling short, and sometimes had the wrong sign.", "Doping only moves the Fermi level in the static crystal's bands, which is crude at 10²¹ per cm³. Phonon drag and polarons are left out, and whether the crystal can be so doped or so heated isn't calculated.", "The remaining notes are on the crystal's structure and ground state.", "r²SCAN+rVV10 puts Cu's and Ag's filled d levels too high, so such a compound's gap is typically 0.6 to 1.1 eV too narrow, and can close."], "caution": "Some of these results are doubtful; see the notes after them.", "values": {"net_doping_per_cm3": [1e+18, 1e+19, 1e+20, 1e+21], "seebeck_coefficient_microvolt_per_K": {"300 K": [649, 451, 258, 102], "600 K": [748, 550, 354, 172], "900 K": [798, 600, 402, 210]}, "seebeck_coefficient_with_scattering_by_density_of_states_microvolt_per_K": {"300 K": [586, 389, 199, 60], "600 K": [687, 488, 293, 119], "900 K": [742, 544, 347, 160]}, "seebeck_coefficient_by_axis_microvolt_per_K": {"best conducting": {"300 K": [656, 459, 268, 116], "600 K": [766, 568, 372, 187], "900 K": [813, 615, 417, 223]}, "second": {"300 K": [633, 435, 240, 69], "600 K": [708, 510, 312, 124], "900 K": [753, 554, 356, 164]}, "third": {"300 K": [652, 453, 254, 84], "600 K": [729, 530, 334, 155], "900 K": [781, 583, 386, 198]}}, "conductivity_over_relaxation_time_1e18_per_ohm_m_s": {"300 K": [0.01, 0.099, 0.97, 8.1], "600 K": [0.0082, 0.082, 0.81, 7.5], "900 K": [0.0071, 0.071, 0.7, 6.6]}, "conductivity_over_relaxation_time_by_axis_1e18_per_ohm_m_s": {"best conducting": {"300 K": [0.017, 0.17, 1.7, 16], "600 K": [0.016, 0.16, 1.6, 16], "900 K": [0.015, 0.15, 1.5, 15]}, "second": {"300 K": [0.0092, 0.091, 0.88, 6.1], "600 K": [0.0061, 0.06, 0.59, 4.6], "900 K": [0.0042, 0.042, 0.42, 3.5]}, "third": {"300 K": [0.0032, 0.032, 0.31, 2.2], "600 K": [0.0024, 0.024, 0.24, 2.0], "900 K": [0.0019, 0.019, 0.19, 1.7]}}, "fermi_level_below_the_valence_band_top_eV": {"300 K": [-0.13, -0.07, -0.01, 0.09], "600 K": [-0.33, -0.21, -0.08, 0.06], "900 K": [-0.54, -0.36, -0.18, 0.01]}, "conductivity_mass_in_electron_masses": {"300 K": [2.8, 2.8, 2.9, 3.5], "600 K": [3.4, 3.4, 3.5, 3.8], "900 K": [4.0, 4.0, 4.0, 4.3]}, "seebeck_mass_in_electron_masses": {"300 K": [3.3, 3.3, 3.4, 3.7], "600 K": [3.6, 3.6, 3.6, 3.7], "900 K": [3.5, 3.5, 3.5, 3.5]}, "highest_power_factor_over_relaxation_time_1e10_W_per_m_K2_s": {"300 K": 8.7, "600 K": 22, "900 K": 29}, "doping_at_that_power_factor_per_cm3": {"300 K": 5e+20, "600 K": 1e+21, "900 K": 1e+21}, "seebeck_coefficient_at_that_power_factor_microvolt_per_K": {"300 K": 136, "600 K": 172, "900 K": 210}, "gap_of_these_bands_eV": 2.13}, "structure": {"cell": {"a": 5.682, "b": 7.841, "c": 7.777, "beta": 100.26}, "sites": [["Sr", "2e", 0.1874, 0.25, 0.1058], ["Cu", "2e", 0.3026, 0.25, 0.6957], ["Ta", "2e", 0.7929, 0.25, 0.6958], ["S", "2e", 0.495, 0.25, 0.4595], ["S", "2e", 0.6158, 0.25, 0.937], ["S", "4f", 0.0515, 0.024, 0.7311]], "relaxed_in": "r²SCAN+rVV10", "starting_structure": "a calculated one from the Alexandria database"}, "ground_state": {"method": "r²SCAN+rVV10", "program": "dft", "energy_above_hull_meV_per_atom": 105, "magnetic_order": "none"}, "notes_on_the_results": {"notes": ["The bands have a gap of 2.13 eV, against a gap of 2.17 eV without spin–orbit coupling.", "Within 0.3 eV of their top, the valence bands have maxima at the zone-boundary point k = (0.5, 0, 0) (one valley), at a point near k = (0.54, 0.5, −0.33) (2 valleys, 0.13 eV lower), at the zone-boundary point k = (0.5, 0, 0) (one valley, 0.14 eV lower), at a point near k = (0.51, 0, −0.27) (2 valleys, 0.22 eV lower) and further off at other points. Here k is in the reciprocal axes of the conventional cell. Valleys with a barrier of under 15 meV between them count as one.", "The highest power factor is sought among the dopings of 10¹⁷ to 10²¹ per cm³ that give the coefficient the carriers' own sign, and leave the Fermi level within 0.5 eV of the gap. At 600 and 900 K it is still rising at one of those limits."]}, "run_times": {"this_property": ["r²SCAN single point (14 atoms, 36 k-points): 8 s on 4 vCPUs (AMD EPYC).", "r²SCAN single point (14 atoms, 120 k-points): 8 s on 16 vCPUs (AMD EPYC).", "r²SCAN single point with band energies, 2 runs (14 atoms, 36 k-points): 13 s (bands at 75 k-points) and 17 s (bands at 49 k-points) on 16 vCPUs (AMD EPYC).", "r²SCAN single point with band energies (14 atoms, 36 k-points, bands at 15 k-points): 11 s on 4 vCPUs (AMD EPYC).", "r²SCAN+SOC single point with band energies, 2 runs (14 atoms, 36 k-points): 91 s (bands at 234 k-points) and 97 s (bands at 40 k-points) on 16 vCPUs (Intel Xeon).", "BoltzTraP2, band interpolation and Boltzmann transport (14 atoms, 17 bands, 238 irreducible k-points): 6 s on 4 vCPUs (Intel Xeon).", "BoltzTraP2, band interpolation and search for valleys (14 atoms, 17 bands, 238 irreducible k-points): 2 s on 4 vCPUs (Intel Xeon).", "Together these used 62 vCPU-minutes."]}}